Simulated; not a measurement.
{"formula": "PtAuSb", "space_group": "C2/m", "property": "Mössbauer parameters", "of": {"nucleus": "197Au"}, "method": {"name": "r²SCAN", "program": "dft", "known_error": "Those of linear gold(I) were 11 to 38% too small, and those of square-planar gold(III) up to 1.9 mm/s off, most of all where the measured one is near zero."}, "notes": ["Spin–orbit coupling is left out, which can move the gradients at and beside Pt, Au and Sb. In our tests it moved some heavy elements' by next to nothing, and Bi's in Bi₂Se₃ by over half."], "values": {"sites": {"Au": {"isomer_shift_mm_per_s": null, "quadrupole_splitting_mm_per_s": -1.22, "Vzz_1e21_V_per_m2": -10.5, "asymmetry": 0.74, "Vzz_axis": "at 18° to its shortest bond (to Pt)"}}}, "structure": {"cell": {"a": 11.326, "b": 3.86, "c": 5.809, "beta": 108.18}, "sites": [["Pt", "4i", 0.2412, 0, 0.3074], ["Au", "4i", 0.4432, 0, 0.734], ["Sb", "4i", 0.1333, 0, 0.828]], "relaxed_in": "r²SCAN", "starting_structure": "a calculated one from the Alexandria database"}, "ground_state": {"method": "r²SCAN", "program": "dft", "energy_above_hull_meV_per_atom": 112, "magnetic_order": "none"}, "notes_on_the_results": {"notes": ["The parameters are for atoms at rest. Velocities are for the γ ray of 77.3 keV. The splitting has the sign of eQVzz, for the ground level's tabulated quadrupole moment Q of +547 mb (Stone, IAEA, INDC(NDS)-0833, 2021).", "At Au the isomer shift comes out as +1.84 mm/s.", "By Löwdin's projections in the DFT code, Au's d orbitals hold 9.70 electrons, and dxy + dx²−y² − (dxz + dyz)/2 − dz² is +0.04, with z along the axis of Vzz. These counts move charge from anions to cations, so they compare only between sites with like neighbours, and to about 0.03 electron. A positive imbalance makes Vzz more positive, but uneven p orbitals, which aren't counted, often outweigh it.", "The isomer shift is against a source in Pt, from the density at the nucleus by a straight line that is fitted to the measured shifts of 12 sites. It misses those by nearly a fifth of their range, so the shift isn't given as a value."]}, "run_times": {"this_property": ["r²SCAN single point with electric field gradients (6 atoms, 3,456 k-points): 37 s on 16 vCPUs (Intel Xeon).", "r²SCAN single point with electric field gradients on a coarser k-mesh as a check (6 atoms, 1,617 k-points): 2.6 min on 4 vCPUs (Intel Xeon).", "r²SCAN single point (6 atoms, 784 k-points): 35 s on 4 vCPUs (AMD EPYC).", "Together these used 23 vCPU-minutes."]}}